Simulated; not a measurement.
{"formula": "InAlN2", "space_group": "Pna2_1", "property": "lattice thermal conductivity", "of": {"temperature_K": 600}, "method": {"name": "the phonons' Boltzmann equation with three-phonon, four-phonon and isotope scattering, and wave-like tunnelling between branches, on forces from r²SCAN", "program": "The DFT code, phono3py 4.13 and FourPhonon 1.3, with our own scripts for the force constants", "known_error": "In our test of r²SCAN near 300 K on 44 crystals that are bonded in three dimensions, it lay typically 13% above single crystals' measured values and 50% above polycrystals', and one in ten was off by a factor of 2."}, "notes": ["In and Al are ordered here on sites with like surroundings, over which a real sample may mix them at random. The conductivity is the ordered model's. Scattering by disorder is left out, so the disordered alloy's may be several times lower, above all where it mixes unlike masses.", "The conductivity is a mean over directions, for the perfect lattice as it is at 0 K, whether or not that survives to this temperature.", "The force constants were fitted to the forces in 86 randomly displaced supercells, with Born charges found by perturbation theory with r²SCAN.", "The strongest bonds set the cubic forces' share, which says little of a loosely held atom.", "The carriers' medians are weighted by the heat that each mode carries, and that of the free path needn't be the product of the other two. These medians follow whichever modes still carry the heat, so more scattering can raise them.", "Branches are counted from the lowest at each wavevector.", "The phonons' mesh has 441 wavevectors, and a listed mode's share of the heat is that of all its equivalent wavevectors together. The modes nearest Γ also stand for the longer waves that the mesh misses, so their shares, and those of the lowest frequencies, depend on the mesh.", "Tunnelling between branches is in the conductivity, and is left out of the shares of the heat and of the medians. Tunnelling isn't calculated again for any figure in grains, with one isotope or without four-phonon scattering.", "The grains' walls are taken to scatter every phonon.", "Wavevectors q are in the reciprocal axes of the conventional cell.", "The remaining notes are on the crystal's structure and ground state.", "The gap in r²SCAN is typically 20 to 30% too narrow, by our tests."], "values": {"conductivity_W_per_m_K": 20, "conductivity_by_axis_W_per_m_K": {"a": 19, "b": 21, "c": 20}, "isotopically_pure_conductivity_W_per_m_K": 20, "conductivity_in_100_nm_grains_W_per_m_K": 7.7, "lattice_thermal_diffusivity_mm2_per_s": 6.8, "isochoric_heat_capacity_MJ_per_m3_K": 2.93, "heat_carriers": {"median_free_path_nm": 210, "median_speed_km_per_s": 3.6, "median_lifetime_ps": 51, "percent_of_heat_capacity_that_carries_half_the_heat": 0.46}, "frequency_below_which_heat_is_carried_cm-1": {"50%": 67, "90%": 131}, "percent_of_heat_by_frequency_cm-1": {"0 to 50": 26, "50 to 100": 57, "100 to 150": 9, "150 to 200": 2, "200 to 250": 0, "250 to 300": 1, "300 to 350": 3, "over 350": 3}, "percent_of_heat_by_branch": {"1": 32, "2": 27, "3": 26, "4": 2, "5": 2, "6": 1, "7 to 48": 10}, "modes_that_carry_the_most_heat": [{"branch": 3, "at": "q = (0, 1/7, 0)", "equivalent_wavevectors": 2, "frequency_cm-1": 51, "speed_km_per_s": 6.9, "lifetime_ps": 120, "percent_of_heat": 4.8}, {"branch": 3, "at": "q = (0, 1/7, 1/9)", "equivalent_wavevectors": 4, "frequency_cm-1": 70, "speed_km_per_s": 6.6, "lifetime_ps": 61, "percent_of_heat": 3.8}, {"branch": 3, "at": "q = (1/7, 0, 1/9)", "equivalent_wavevectors": 4, "frequency_cm-1": 75, "speed_km_per_s": 6.4, "lifetime_ps": 51, "percent_of_heat": 3.2}, {"branch": 3, "at": "q = (1/7, 1/7, 1/9)", "equivalent_wavevectors": 8, "frequency_cm-1": 89, "speed_km_per_s": 6.0, "lifetime_ps": 33, "percent_of_heat": 3.2}, {"branch": 3, "at": "q = (1/7, 1/7, 0)", "equivalent_wavevectors": 4, "frequency_cm-1": 78, "speed_km_per_s": 6.3, "lifetime_ps": 51, "percent_of_heat": 3.1}, {"branch": 3, "at": "q = (1/7, 0, 0)", "equivalent_wavevectors": 2, "frequency_cm-1": 60, "speed_km_per_s": 6.8, "lifetime_ps": 65, "percent_of_heat": 3.0}, {"branch": 1, "at": "q = (1/7, 1/7, 1/9)", "equivalent_wavevectors": 8, "frequency_cm-1": 49, "speed_km_per_s": 3.6, "lifetime_ps": 79, "percent_of_heat": 2.8}, {"branch": 1, "at": "q = (0, 0, 1/9)", "equivalent_wavevectors": 2, "frequency_cm-1": 25, "speed_km_per_s": 3.5, "lifetime_ps": 260, "percent_of_heat": 2.6}], "heat_capacity_weighted_anharmonic_linewidth_percent_of_frequency": 0.98, "cubic_forces_at_classical_thermal_displacements_percent_of_harmonic": 20, "four_phonon_percent_of_heat_carrying_phonons_scattering": 6, "tunnelling_percent_of_conductivity": 1}, "structure": {"cell": {"a": 5.714, "b": 6.646, "c": 5.359}, "sites": [["In", "4a", 0.0908, 0.1235, 0], ["Al", "4a", 0.0761, 0.6256, 0.0028], ["N", "4a", 0.0596, 0.6032, 0.3545], ["N", "4a", 0.1042, 0.147, 0.4061]], "relaxed_in": "r²SCAN", "starting_structure": "a calculated one from the Materials Project"}, "ground_state": {"method": "r²SCAN", "program": "dft", "energy_above_hull_meV_per_atom": 14, "magnetic_order": "none"}, "notes_on_the_results": {"notes": ["The conductivity would be 6% higher without four-phonon scattering, and unchanged in the relaxation-time approximation.", "Our own correction for the longest sound waves, which phono3py's mesh samples poorly, gives 18% of the conductivity.", "A separate calculation of its harmonic spectrum, by frozen waves, found no imaginary mode at its own wavevectors."]}, "run_times": {"this_property": ["Drawing of randomly displaced supercells: 2 s on 4 vCPUs (AMD EPYC).", "r²SCAN single point, 58 runs: from 6 s (80 atoms, 4 k-points) to 13 s (80 atoms, 2×2×2 k-mesh) on 16 vCPUs (AMD EPYC), summing to 8.2 min.", "r²SCAN single point, 32 runs: from 10 s (48 atoms, 6 k-points) to 18 s (80 atoms, 3 k-points) on 4 vCPUs (AMD EPYC), summing to 7.7 min.", "r²SCAN DFPT permittivity and Born charges with their ground state (16 atoms, 72 k-points, further k-points of its own for the field's response): 30 s on 16 vCPUs (AMD EPYC).", "phono3py and FourPhonon, phonon Boltzmann transport with three-phonon scattering and randomly sampled four-phonon processes, after a fit of force constants to given forces (16 atoms, 441 three-phonon q-points): 3.9 min on 16 vCPUs (AMD EPYC).", "Together these used 3.9 vCPU-hours."]}}